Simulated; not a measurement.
{"guest": "Hf", "face": "CoAl(110)", "about": "Hf in place of Al, from the face inwards. That bears on whether it gathers at the face of a growing film of CoAl, or is buried in it. The face was cut from the crystal with a = 2.84 Å, with Al and Co outermost. It's the face that NiAl and RhAl have lowest in rev-vdW-DF2, and its surface energy is 5% above that of CoAl's own lowest, (210), at the middle of the film's range of chemical potentials. In r²SCAN+rVV10 a thinner clean slab has a lower magnetic state, which isn't used.", "method": "Plane-wave PAW DFT in VASP 6.6.1, with its usual datasets at 450 eV. rev-vdW-DF2 made the structures, from the proposals of the learned potential PET-MAD. RPBE, BEEF-vdW and r²SCAN+rVV10 are single points on those, with all lengths scaled to each one's own lattice. The face is an ideal one, in a small cell with no other defect, and energies are electronic unless they say otherwise. The slab is Al36Co36, 10.1 Å thick with its lowest 24 atoms held, in a cell of 0.68 nm² by 23.5 Å. Its k-mesh is 3×3 for structures and 4×4 shifted for energies, which are extrapolated from a Gaussian smearing of 0.2 eV, and have a dipole correction. The slab's runs have no spin, and each state was tested for a magnet from one start in rev-vdW-DF2. Against rev-vdW-DF2's, lengths are +1.3% in RPBE, +0.7% in BEEF-vdW, -0.7% in r²SCAN+rVV10. The guest is counted from solid Hf, and the atom that it replaces from solid Al, which needn't be in equilibrium with this compound.", "search": "One Al atom was replaced in each of 3 of its planes. At each site, PET-MAD relaxed 32 starts up to 1.5 Å off the site, and DFT the lowest one or two that stayed within 2.4 Å of it and left the other atoms on theirs. Any structure in which whole planes of the film had slid was set aside, even if lower, since these values are for the unfaulted film. The guest may be lower between the atoms, on top of the face, or where a neighbour has filled the site, none of which is sought here, and nor is any barrier.", "known_errors": ["Our check against measurements, mostly quoted ones, had only lone atoms in pure metals, with no halogen and only two on a lattice site. It added the interstitials' zero-point energies. For the deepest H's energy against the enthalpy of solution in the bulk, in 14 cases (H), rev-vdW-DF2 was off by a mean 0.11 eV (24% of their mean size), and by 21% in the changes between them, which met our mark. The first figure is 42% in RPBE, 52% in BEEF-vdW and 23% in r²SCAN+rVV10. For the face's state against the deepest, beside the enthalpy of segregation, in 15 cases (C, S, Si and H), rev-vdW-DF2 was off by a mean 0.29 eV (23% of their mean size), and by 56% in the changes between them, which missed our mark. The first figure is 25% in RPBE, 25% in BEEF-vdW and 30% in r²SCAN+rVV10. Those on a lattice site were off by 0.70 eV (50%) and 0.75 eV (79%), against measurements that we had marked beforehand as weak.", "In random samples, the differences between a case's states and tops moved by a mean 0.01 eV (1% of their mean size) and at most 0.10 eV, in 174 cases, with two more k-points each way in rev-vdW-DF2. Lone atoms' formation energies then moved by a mean 0.01 eV (1% of their mean size) and at most 0.14 eV, in 171 cases. The Bader charges' grid wasn't tested.", "Our DFT code, a second code with its own datasets, differed on the energies between states and tops by a mean 0.02 eV (1% of their mean size) and at most 0.14 eV, in 122 cases, and in r²SCAN+rVV10 by a mean 0.02 eV (1% of their mean size) and at most 0.15 eV, in 122 cases. It didn't repeat the formation energies.", "On lattice sites, a larger slab moved those differences in rev-vdW-DF2 by a mean 0.11 eV (13% of their mean size) and at most 0.53 eV, in 18 cases, and the formation energies by a mean 0.09 eV (5% of their mean size) and at most 0.59 eV, in 20 cases.", "Between the atoms, a larger slab moved those differences in rev-vdW-DF2 by a mean 0.08 eV (4% of their mean size) and at most 0.37 eV, in 9 cases, and the formation energies by a mean 0.05 eV (4% of their mean size) and at most 0.20 eV, in 9 cases.", "With three times the starts, on the same potential, 1 of 119 states and 1 of 15 tops were new or over 0.05 eV lower."], "sites": [{"site_under_the_outermost_atoms_Å": 0.0, "the_guest_lies": "in the site", "formation_energy_eV": {"rev-vdW-DF2": -0.09, "RPBE": -0.07, "BEEF-vdW": -0.02, "r²SCAN+rVV10": -0.03, "range": "0.07 eV, of values near zero", "signs": "too near zero to tell"}, "energy_over_that_at_4.1_Å_eV": {"rev-vdW-DF2": -0.6, "RPBE": -0.63, "BEEF-vdW": -0.63, "r²SCAN+rVV10": -0.8, "range": "0.20 eV, 30% of their mean size", "signs": "agree"}, "in_rev-vdW-DF2": {"move_off_the_site_Å": 0.15, "height_over_the_clean_face's_outermost_atoms_Å": 0.15, "nearest_neighbours_Å": {"Co": [2.53, 2.53, 2.55, 2.55, 2.67, 2.67], "Al": [2.9, 2.9, 3.01, 3.01]}, "bader_charge_e": 1.19, "largest_move_of_a_film_atom_Å": 0.09, "it_and_its_neighbours_Å": "Hf 0.00 0.00 0.15; Co 1.39 2.08 -0.21; Co -1.39 -2.08 -0.21; Co -2.41 0.74 -0.21; Co 2.41 -0.74 -0.20; Co -0.48 1.34 -2.10; Co 0.48 -1.34 -2.10; Al 0.97 -2.73 0.05; Al -0.97 2.73 0.05; Al 1.89 0.66 -2.10; Al -1.89 -0.66 -2.10"}}, {"site_under_the_outermost_atoms_Å": 2.1, "the_guest_lies": "in the site", "formation_energy_eV": {"rev-vdW-DF2": 0.27, "RPBE": 0.32, "BEEF-vdW": 0.38, "r²SCAN+rVV10": 0.48, "range": "0.21 eV, 58% of their mean size", "signs": "agree"}, "energy_over_that_at_4.1_Å_eV": {"rev-vdW-DF2": -0.24, "RPBE": -0.23, "BEEF-vdW": -0.24, "r²SCAN+rVV10": -0.29, "range": "0.06 eV, 24% of their mean size", "signs": "agree"}, "in_rev-vdW-DF2": {"move_off_the_site_Å": 0.11, "height_over_the_clean_face's_outermost_atoms_Å": -2.01, "nearest_neighbours_Å": {"Co": [2.46, 2.46, 2.51, 2.51, 2.52, 2.52, 2.59, 2.59], "Al": [2.87, 2.87, 2.92, 2.92, 2.92, 2.92]}, "bader_charge_e": 1.2, "largest_move_of_a_film_atom_Å": 0.16, "it_and_its_neighbours_Å": "Hf 0.00 0.00 -2.01; Co 0.50 -1.41 -0.07; Co -0.50 1.41 -0.07; Co -1.44 -2.06 -2.11; Co 1.44 2.06 -2.11; Co 2.42 -0.69 -2.11; Co -2.42 0.69 -2.11; Co -0.48 1.36 -4.16; Co 0.48 -1.36 -4.16; Al 0.96 -2.70 -2.08; Al -0.96 2.70 -2.08; Al 1.90 0.67 -4.12; Al -1.90 -0.67 -4.12; Al -1.90 -0.67 0.10; Al 1.90 0.67 0.10"}}, {"site_under_the_outermost_atoms_Å": 4.1, "the_guest_lies": "in the site", "formation_energy_eV": {"rev-vdW-DF2": 0.51, "RPBE": 0.55, "BEEF-vdW": 0.62, "r²SCAN+rVV10": 0.76, "range": "0.25 eV, 41% of their mean size", "signs": "agree"}, "in_rev-vdW-DF2": {"move_off_the_site_Å": 0.05, "height_over_the_clean_face's_outermost_atoms_Å": -4.07, "nearest_neighbours_Å": {"Co": [2.51, 2.51, 2.51, 2.51, 2.51, 2.51, 2.54, 2.54], "Al": [2.87, 2.87, 2.87, 2.87, 2.9, 2.9]}, "bader_charge_e": 1.21, "largest_move_of_a_film_atom_Å": 0.12, "it_and_its_neighbours_Å": "Hf 0.00 0.00 -4.07; Co 1.44 2.05 -4.11; Co 0.49 -1.37 -2.03; Co -1.44 -2.05 -4.11; Co -0.49 1.37 -2.03; Co 2.42 -0.69 -4.11; Co -2.42 0.69 -4.11; Co 0.48 -1.37 -6.16; Co -0.48 1.37 -6.16; Al -1.91 -0.68 -2.04; Al 1.91 0.68 -2.04; Al 0.96 -2.71 -4.09; Al -0.96 2.71 -4.09; Al 1.91 0.68 -6.15; Al -1.91 -0.68 -6.15"}}], "run_times": ["rev-vdW-DF2 single points on a crystal at several volumes in VASP, 3 runs (1 to 2 atoms): 280 to 364 s each on 16 vCPUs (AMD EPYC, Intel Xeon).", "RPBE single points on a crystal at several volumes in VASP, 3 runs (1 to 2 atoms): 19 to 37 s each on 16 vCPUs (AMD EPYC).", "BEEF-vdW single points on a crystal at several volumes in VASP, 3 runs (1 to 2 atoms): 347 to 448 s each on 16 vCPUs (AMD EPYC).", "r²SCAN+rVV10 single points on a crystal at several volumes in VASP, 3 runs (1 to 2 atoms): 83 to 334 s each on 16 vCPUs (AMD EPYC, Intel Xeon).", "a search with the learned potential PET-MAD, 4 runs (72 atoms): 41 to 93 s each on 16 vCPUs (AMD EPYC, Intel Xeon).", "rev-vdW-DF2 relaxation of a slab in VASP, with the learned potential PET-MAD choosing the steps, 5 runs (72 atoms): 583 to 866 s each on 16 vCPUs (AMD EPYC, Intel Xeon).", "rev-vdW-DF2 single point on a slab in VASP, with Bader's charges by critic2, 4 runs (72 atoms): 474 to 761 s each on 16 vCPUs (AMD EPYC, Intel Xeon).", "RPBE, BEEF-vdW and r²SCAN+rVV10 single points on a slab in VASP, 4 runs (72 atoms): 2,742 to 3,272 s each on 16 vCPUs (AMD EPYC, Intel Xeon).", "rev-vdW-DF2 test for spin in VASP, 4 runs (72 atoms): 4,205 to 10,454 s each on 16 vCPUs (AMD EPYC, Intel Xeon)."]}